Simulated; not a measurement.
{"formula": "PdPt10In6", "space_group": "C2/m", "property": "relaxed structure and formation energy", "method": {"name": "r²SCAN", "program": "our DFT code", "known_error": "On alloys and other crystals with few anions or none in our tests, it missed measured formation enthalpies by 0.05 eV per atom and volumes by 1.5% on average. Its competing phases and elements may have used any of our builds. Put on one zero, their energies agreed within 0.13 meV per atom in nine of ten, but about one magnetic run in fifty ended in another state."}, "notes": ["A learned potential took the relaxation's first steps, and DFT finished it. No distortion of lower symmetry was looked for, except any that an order of spins or orbitals brings, so the crystal may be unstable against one.", "The values with spin–orbit coupling rest on a further run, with no atom moved. All the others leave it out. In our tests on six compounds, our DFT code and VASP differed by 0.01 eV per atom on average in the coupling's effect on the formation energy.", "The hull is built from a list of measured and predicted phases of these elements, in the same method. Most of those were relaxed by a learned potential and then loosely by DFT, which in a few left the potential's cell as it was.", "In our tests the cohesive energies of 22 transition metals missed by 0.4 eV per atom on average, and a compound carries its elements' errors in proportion.", "The states at the Fermi level are averaged over about 0.1 eV.", "A label such as Pt1 counts that element's sites, in the structure's order.", "The formation energy is relative to fcc Pd (ferromagnetic in r²SCAN, unlike the real metal; the moments lower that metal by about 10 meV per Pd atom), fcc Pt and tetragonal In.", "Our list of phases has no other structure of this formula, so none was compared."], "structure": {"cell": {"a": 8.871, "b": 12.244, "c": 5.643, "beta": 105.9}, "sites": [["Pd", "2a", 0, 0, 0], ["Pt", "4g", 0, 0.3319, 0], ["Pt", "4h", 0, 0.3323, 0.5], ["Pt", "4i", 0.3235, 0, 0.6756], ["Pt", "8j", 0.1749, 0.1677, 0.3144], ["In", "4i", 0.3456, 0, 0.1883], ["In", "8j", 0.146, 0.1592, 0.7939]], "relaxed_in": "r²SCAN", "before_relaxation": {"source": "a calculated one from the Alexandria database", "space_group": "C2/m", "cell": {"a": 8.958, "b": 12.309, "c": 5.701, "beta": 106}, "sites": [["Pd", "2a", 0, 0, 0], ["Pt", "4g", 0, 0.3322, 0], ["Pt", "4h", 0, 0.3319, 0.5], ["Pt", "4i", 0.3245, 0, 0.6751], ["Pt", "8j", 0.1748, 0.1676, 0.315], ["In", "4i", 0.3453, 0, 0.1878], ["In", "8j", 0.146, 0.159, 0.7938]]}}, "values": {"formation_energy_eV_per_atom": -0.488, "energy_above_hull_meV_per_atom": 53, "cohesive_energy_eV_per_atom": 4.92, "band_gap_eV": 0.0, "states_at_fermi_level_per_eV_per_atom": 0.31, "unenhanced_sommerfeld_coefficient_mJ_per_K2_per_mol_of_atoms": 0.74, "density_g_per_cm3": 15.47, "volume_Å3_per_atom": 17.34, "magnetic_order": "none", "formation_energy_with_spin_orbit_eV_per_atom": -0.451, "band_gap_with_spin_orbit_eV": 0.0, "states_at_fermi_level_with_spin_orbit_per_eV_per_atom": 0.32, "dimensions_of_bonding": 3, "is_polar": false, "nearest_neighbours_Å": {"Pt–In": 2.7, "Pd–In": 2.77, "Pt–Pt": 2.79}, "neighbours": {"Pd": "6 In (4 at 2.77 and 2 at 2.96 Å) and 4 Pt at 2.87 Å", "Pt1": "6 Pt (2 at 2.82, 2 at 2.84 and 2 at 2.91 Å) and 6 In (2 at 2.83, 2 at 2.89 and 2 at 3.04 Å) [cuboctahedron]", "Pt2": "4 In (2 at 2.78 and 2 at 2.80 Å) and 8 Pt at 2.79 to 2.92 Å [cuboctahedron]", "Pt3": "5 In at 2.70 to 2.85 Å and 6 Pt (2 at 2.91, 2 at 2.92 and 2 at 2.94 Å)", "Pt4": "5 In at 2.74 to 2.88 Å, 5 Pt at 2.79 to 2.95 Å and 1 Pd at 2.87 Å", "In1": "9 Pt at 2.76 to 2.85 Å, 1 Pd at 2.96 Å and 2 In at 3.12 Å [cuboctahedron]", "In2": "8 Pt at 2.70 to 3.04 Å, 1 Pd at 2.77 Å and 1 In at 3.12 Å"}, "lowest_mixture_of_other_formulas": [{"formula": "Pt3In2", "space_group": "P6_3/mmc", "share_of_atoms": 0.686, "formation_energy_eV_per_atom": -0.583, "structure_is_from": "the Materials Project"}, {"formula": "Pt3In", "space_group": "Pm-3m", "share_of_atoms": 0.235, "formation_energy_eV_per_atom": -0.433, "structure_is_from": "the Materials Project"}, {"formula": "Pd3In", "space_group": "I4/mmm", "share_of_atoms": 0.078, "formation_energy_eV_per_atom": -0.503, "structure_is_from": "the Materials Project"}], "energy_above_that_mixture_meV_per_atom": 53}, "notes_on_the_results": {"notes": ["No lower state came from starting with parallel spins."]}, "run_times": {"relaxation_and_ground_state": ["The learned potential PET-MAD, first guess at the structure, which DFT may not use (17 atoms): 9 s on 4 vCPUs (AMD EPYC).", "Our DFT code, r²SCAN single point (17 atoms, 36 k-points, spin-polarised): 34 s on 4 vCPUs (Intel Xeon).", "Our DFT code, r²SCAN single point, 4 runs (17 atoms): from 8 s (135 k-points, light settings) to 36 s (324 k-points) on 16 vCPUs (Intel Xeon), summing to 1.9 min.", "Our DFT code, r²SCAN relaxation, 2 runs (17 atoms): 41 s (150 k-points, 5 steps) and 43 s (324 k-points, 4 steps) on 16 vCPUs (Intel Xeon).", "Our DFT code, r²SCAN single point with band energies (17 atoms, 200 k-points, bands at 230 k-points): 74 s on 16 vCPUs (Intel Xeon).", "Our DFT code, r²SCAN single point with density of states (17 atoms, 75 k-points, 600-point k-mesh for the density of states): 51 s on 16 vCPUs (Intel Xeon).", "Our DFT code, r²SCAN+SOC single point with density of states (17 atoms, 75 k-points, 600-point k-mesh for the density of states): 99 s on 16 vCPUs (Intel Xeon).", "Together these used 1.9 vCPU-hours."]}}